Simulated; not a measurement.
{"material": "amorphous SiO₂/largely crystalline HfO₂ with an oxide layer of 75% Dy and 25% B", "family": "dipole layers between amorphous silica and largely crystalline hafnia", "design": {"dopant": "Dy", "codopant": "B", "share": 25}, "added_cations_1e14_per_cm2": {"B": 1.81, "Dy": 5.44}, "method": "Learned potentials made this structure. NEP89 quenched the two films, and PET-MAD relaxed them, and then, with every mass set to 25 u, melted the middle of the stack at 5000 K, held it at 3200 K for 4.5 ps, cooled it to 1400 K in 9 ps and then to 100 K, and relaxed it. r²SCAN in our DFT code at 500 eV (PAW, Γ point, dipole correction) then relaxed it for up to 12 steps, towards 0.12 eV/Å. Atoms tagged 0 stayed where the potentials put them, and those tagged 2 moved as one body. The undoped stacks' and crystalline oxides' values were calculated beforehand in our DFT code, with the same PAW files. A threshold shift is the vacuum step of a blank, which is the same stack with a layer of HfO₂, less this stack's. The learned potential is poor for open 4f shells, so it melted Y in place of Dy, and only the DFT relaxation tells the two apart. There Dy is trivalent, with its 4f electrons held in the core, so their levels are left out of the gap.", "check_against_measurements": "This method missed its check: for six elements, differences between mean shifts were 0.32 V off, where 0.25 was allowed and predicting no change gives 0.44. That supports a large change's direction, and not its size. The other quantities are unchecked. No measured shift was compared for B. Measured with Dy alone, in other stacks: about −0.25 V from a 1 nm cap, of which an unknown share reached the interface (Van Elshocht et al., Journal of Vacuum Science and Technology B 27, 209, 2009).", "limits": "There is no silicon channel, gate metal or fixed charge, and the layer was put at the interface by hand. The potentials have no explicit long-range electrostatics. PET-MAD's energies favour large dipoles more than r²SCAN's do, so it probably exaggerates differences between layers. The slab's free faces can set its gap. The melt's height is fixed by an assumed volume for each oxide, which the added thickness mostly repeats.", "note": "This is one small glass. Its step scatters from glass to glass by 0.6 to 1.2 V, depending on the layer, so only the mean of many is a prediction. A state's shares are as our DFT code divides it among the atoms, and another division would give other shares.", "caution": "Some of these results are doubtful; see the notes after them.", "zero_of_the_shifts": "The blank only adds HfO₂ to HfO₂, which should shift nothing, yet its vacuum step lies 0.26 ± 0.05 V from that of the stack with no layer, for an unknown cause. So the zero of these shifts is unsure by about that much, and those from the blank were mostly more negative than the measured ones. This layer's mean shift is negative from the blank and positive from the stack with no layer, so the calculation doesn't show which way it moves a threshold.", "threshold_shift_of_all_cells_V": {"mean": -0.259, "standard_error": 0.069, "cells": 128, "mean_from_the_stack_with_no_layer": 0.006}, "r2SCAN": {"vacuum_step_hafnia_less_silica_eV": -0.951, "slab_gap_eV": 4.293, "highest_filled_state_shares": {"O": 0.95, "Si": 0.0, "Hf": 0.04, "Dy": 0.0, "B": 0.0}, "lowest_empty_state_shares": {"O": 0.39, "Si": 0.0, "Hf": 0.59, "Dy": 0.01, "B": 0.0}, "threshold_shift_V": -0.738, "largest_force_left_eV_per_angstrom": 0.102, "dopants": {"B": {"effective_coordination_number": 2.96, "oxygen_bond_angstrom": 1.375, "share_of_its_oxygens_on_Si": 0.0, "share_of_its_oxygens_on_Hf": 0.83}, "Dy": {"effective_coordination_number": 4.65, "oxygen_bond_angstrom": 2.244, "share_of_its_oxygens_on_Si": 0.25, "share_of_its_oxygens_on_Hf": 0.79}}, "Si_O_Si_bridges": 44, "oxygens_on_one_Si": 8, "O_O_bonds": 0}, "structure_from_the_learned_potentials": {"cell_angstrom": [10.5, 10.5, 29.0], "elements": "O O O O O O O O O Si O O Si Si O Si Si Si O O O O O O O Si O O O O O Si O O O O O O O O O O Si Si Si O Si O O O Si O O O Si Si O O Si Si Si O Si O Si Si O O Si O Si Si O Hf O O O O O O O Hf Hf O O O Hf Hf O Hf O O O Hf Hf O Hf O O O Hf O O O O O O Hf O O O O Hf O O Hf O Hf Hf O O O O Hf O Hf O O O O O Hf O Hf Hf O Hf Hf O Hf O Hf O O Dy O B O Dy Dy O O O O O O O O Dy B Dy O Dy O", "tags": "10010001001010111010110111011000110111100011001000000010111011111011000022212112122111212112221111111212121121222111112212211211122222122122212211111111111111111111", "positions_angstrom": [[2.348, 2.472, 10.427], [7.977, 2.748, 6.942], [0.426, 9.484, 7.524], [2.16, 9.857, 13.13], [2.584, 2.646, 5.814], [4.185, 0.449, 6.275], [9.515, 9.741, 5.337], [1.847, 6.062, 10.014], [2.039, 4.202, 7.84], [7.746, 1.691, 8.137], [1.189, 8.25, 11.331], [6.371, 1.012, 7.68], [2.474, 1.07, 9.596], [0.568, 9.525, 5.897], [8.084, 2.57, 15.073], [5.322, 5.131, 9.738], [0.505, 5.065, 13.221], [9.56, 9.828, 8.312], [7.729, 0.06, 11.432], [1.297, 8.131, 5.4], [8.679, 6.143, 10.138], [3.948, 0.412, 9.787], [8.597, 4.931, 5.7], [8.406, 8.082, 11.858], [7.512, 2.121, 9.669], [2.021, 2.776, 12.015], [0.085, 3.268, 6.312], [7.705, 5.642, 12.488], [5.746, 6.392, 10.67], [8.351, 9.051, 7.556], [9.152, 0.88, 8.142], [5.559, 10.349, 6.933], [3.542, 2.805, 12.751], [10.244, 6.208, 12.351], [2.138, 6.81, 7.576], [1.464, 0.121, 10.444], [9.514, 9.368, 9.839], [5.772, 1.69, 11.665], [1.384, 4.242, 12.128], [9.245, 4.48, 8.284], [2.243, 1.184, 7.966], [7.773, 6.522, 7.651], [8.785, 6.508, 11.71], [2.389, 7.444, 10.671], [9.147, 3.828, 6.776], [1.614, 5.299, 5.517], [5.006, 3.056, 12.059], [8.038, 7.598, 5.314], [1.598, 0.23, 5.564], [6.657, 4.666, 8.911], [1.607, 3.85, 6.322], [4.051, 5.562, 8.834], [10.165, 6.702, 6.68], [6.602, 9.758, 5.793], [7.339, 1.616, 11.187], [1.216, 6.734, 6.241], [10.134, 10.04, 12.298], [5.554, 7.552, 13.249], [4.437, 9.376, 9.591], [2.69, 1.112, 6.397], [5.152, 7.479, 11.696], [3.164, 8.364, 9.573], [8.94, 9.499, 11.34], [5.305, 8.915, 10.903], [1.18, 9.807, 11.836], [8.066, 5.465, 8.832], [4.862, 3.956, 10.743], [8.197, 2.558, 12.134], [8.619, 6.443, 6.278], [5.19, 9.317, 8.165], [2.451, 5.576, 8.588], [8.099, 9.102, 5.944], [5.522, 3.916, 21.868], [4.053, 7.417, 23.256], [2.757, 2.17, 23.631], [4.755, 3.216, 18.942], [5.199, 9.167, 23.681], [6.813, 5.548, 19.991], [1.556, 2.283, 19.886], [8.052, 3.918, 21.678], [5.761, 3.723, 13.335], [6.639, 5.667, 22.159], [1.388, 2.17, 22.156], [9.734, 0.221, 15.418], [5.092, 4.947, 16.29], [10.112, 5.664, 16.656], [1.39, 9.169, 22.153], [2.78, 4.229, 19.449], [10.45, 2.167, 23.682], [7.49, 0.364, 19.19], [5.482, 1.546, 15.654], [2.758, 9.172, 23.628], [2.756, 5.673, 23.629], [4.052, 0.417, 23.258], [1.415, 6.242, 16.207], [3.179, 7.47, 15.874], [7.708, 7.296, 19.376], [0.946, 10.348, 17.584], [9.898, 4.179, 14.012], [4.025, 9.382, 18.121], [7.863, 3.958, 13.519], [2.803, 7.419, 21.671], [6.781, 2.282, 19.966], [5.197, 5.666, 23.681], [7.454, 10.42, 17.236], [8.007, 5.67, 23.635], [9.338, 8.38, 18.527], [5.035, 10.444, 16.773], [0.272, 3.919, 21.869], [4.038, 5.616, 19.032], [0.274, 7.419, 21.868], [10.451, 9.168, 23.681], [9.303, 7.418, 23.261], [7.713, 3.989, 17.813], [6.693, 6.884, 17.688], [2.424, 8.919, 17.197], [5.627, 9.226, 15.349], [0.412, 7.297, 19.562], [4.051, 3.916, 23.259], [8.053, 0.418, 21.676], [1.658, 7.235, 18.073], [8.009, 2.17, 23.636], [8.054, 7.417, 21.677], [0.625, 0.594, 19.395], [9.296, 1.314, 19.254], [6.64, 2.169, 22.161], [1.03, 9.203, 20.064], [8.233, 8.454, 15.341], [1.388, 5.53, 20.075], [2.802, 0.419, 21.672], [5.524, 0.419, 21.869], [9.305, 0.417, 23.26], [0.274, 0.418, 21.865], [1.388, 5.67, 22.155], [5.726, 5.101, 18.15], [5.199, 2.167, 23.686], [6.64, 9.168, 22.158], [8.991, 4.059, 16.232], [5.526, 7.417, 21.868], [9.302, 3.918, 23.262], [8.008, 9.171, 23.634], [9.603, 9.073, 16.532], [2.8, 3.919, 21.674], [10.45, 5.669, 23.683], [8.768, 3.915, 19.658], [0.188, 2.902, 16.765], [5.606, 2.204, 19.174], [1.558, 5.64, 14.317], [7.586, 0.474, 15.05], [1.239, 0.845, 14.805], [6.951, 9.117, 19.969], [0.708, 8.184, 15.843], [9.335, 6.041, 19.604], [3.506, 7.222, 11.874], [5.548, 0.981, 18.599], [1.172, 1.754, 12.871], [3.134, 10.249, 15.727], [2.039, 4.31, 17.44], [3.713, 8.63, 14.168], [1.496, 3.252, 16.674], [6.617, 7.072, 15.347], [7.688, 5.201, 15.188], [4.424, 3.307, 15.138], [2.334, 2.636, 15.764]]}, "structure_after_r2SCAN": {"cell_angstrom": [10.5, 10.5, 29.0], "elements": "O O O O O O O O O Si O O Si Si O Si Si Si O O O O O O O Si O O O O O Si O O O O O O O O O O Si Si Si O Si O O O Si O O O Si Si O O Si Si Si O Si O Si Si O O Si O Si Si O Hf O O O O O O O Hf Hf O O O Hf Hf O Hf O O O Hf Hf O Hf O O O Hf O O O O O O Hf O O O O Hf O O Hf O Hf Hf O O O O Hf O Hf O O O O O Hf O Hf Hf O Hf Hf O Hf O Hf O O Dy O B O Dy Dy O O O O O O O O Dy B Dy O Dy O", "tags": "10010001001010111010110111011000110111100011001000000010111011111011000022212112122111212112221111111212121121222111112212211211122222122122212211111111111111111111", "positions_angstrom": [[2.336, 2.488, 10.376], [7.977, 2.748, 6.942], [0.426, 9.484, 7.524], [2.129, 9.985, 12.977], [2.584, 2.646, 5.814], [4.185, 0.449, 6.275], [9.515, 9.741, 5.337], [1.811, 6.075, 9.987], [2.039, 4.202, 7.84], [7.746, 1.691, 8.137], [1.148, 8.294, 11.271], [6.371, 1.012, 7.68], [2.428, 1.076, 9.58], [0.568, 9.525, 5.897], [8.111, 2.862, 15.146], [5.316, 5.124, 9.724], [0.528, 5.121, 13.119], [9.56, 9.828, 8.312], [7.573, -0.092, 11.297], [1.297, 8.131, 5.4], [8.827, 6.286, 9.969], [3.886, 0.398, 9.795], [8.597, 4.931, 5.7], [8.324, 7.993, 11.83], [7.543, 2.088, 9.73], [1.959, 2.812, 11.942], [0.085, 3.268, 6.312], [7.828, 5.331, 12.034], [5.755, 6.397, 10.621], [8.351, 9.051, 7.556], [9.152, 0.88, 8.142], [5.559, 10.349, 6.933], [3.465, 2.851, 12.709], [10.257, 6.294, 12.304], [2.138, 6.81, 7.576], [1.337, 0.166, 10.353], [9.478, 9.304, 9.813], [5.645, 1.664, 11.601], [1.342, 4.289, 11.992], [9.245, 4.48, 8.284], [2.243, 1.184, 7.966], [7.773, 6.522, 7.651], [8.835, 6.472, 11.566], [2.338, 7.471, 10.623], [9.147, 3.828, 6.776], [1.614, 5.299, 5.517], [4.932, 3.058, 12.018], [8.038, 7.598, 5.314], [1.598, 0.23, 5.564], [6.657, 4.666, 8.911], [1.607, 3.85, 6.322], [4.051, 5.562, 8.834], [10.165, 6.702, 6.68], [6.602, 9.758, 5.793], [7.227, 1.484, 11.21], [1.216, 6.734, 6.241], [10.023, 10.025, 12.226], [5.539, 7.535, 13.153], [4.383, 9.377, 9.56], [2.69, 1.112, 6.397], [5.106, 7.464, 11.623], [3.11, 8.376, 9.508], [8.844, 9.413, 11.29], [5.232, 8.92, 10.877], [1.082, 9.856, 11.754], [8.066, 5.465, 8.832], [4.826, 3.944, 10.693], [7.973, 2.14, 12.49], [8.619, 6.443, 6.278], [5.19, 9.317, 8.165], [2.451, 5.576, 8.588], [8.099, 9.102, 5.944], [5.62, 4.268, 21.557], [4.151, 7.769, 22.944], [2.855, 2.522, 23.32], [4.85, 3.543, 18.627], [5.297, 9.518, 23.37], [6.885, 5.926, 19.73], [1.641, 2.65, 19.589], [8.15, 4.27, 21.367], [5.71, 3.792, 13.24], [6.737, 6.018, 21.848], [1.486, 2.522, 21.845], [9.748, 0.439, 15.222], [5.212, 5.3, 16.054], [10.151, 6.183, 16.323], [1.488, 9.52, 21.842], [2.878, 4.57, 19.164], [10.549, 2.518, 23.371], [7.592, 0.693, 18.873], [5.442, 1.934, 15.485], [2.856, 9.523, 23.317], [2.854, 6.025, 23.318], [4.151, 0.769, 22.947], [1.516, 6.624, 15.918], [3.296, 7.773, 15.596], [7.811, 7.635, 19.115], [1.226, 10.808, 17.282], [9.906, 4.254, 13.908], [4.258, 9.624, 17.813], [7.797, 3.989, 13.45], [2.901, 7.77, 21.36], [6.895, 2.637, 19.648], [5.296, 6.018, 23.37], [7.499, 10.653, 16.935], [8.105, 6.022, 23.324], [9.44, 8.705, 18.245], [5.243, 10.734, 16.48], [0.37, 4.271, 21.558], [4.131, 5.964, 18.809], [0.372, 7.771, 21.557], [10.549, 9.52, 23.37], [9.402, 7.77, 22.95], [7.8, 4.433, 17.605], [6.765, 7.235, 17.446], [2.589, 9.254, 16.983], [5.8, 9.612, 14.931], [0.508, 7.629, 19.267], [4.15, 4.268, 22.948], [8.151, 0.77, 21.365], [1.769, 7.563, 17.793], [8.107, 2.522, 23.325], [8.152, 7.769, 21.366], [0.749, 0.95, 19.073], [9.399, 1.617, 18.939], [6.738, 2.521, 21.85], [1.144, 9.548, 19.732], [8.301, 8.543, 15.036], [1.475, 5.86, 19.766], [2.9, 0.771, 21.361], [5.623, 0.771, 21.558], [9.403, 0.769, 22.948], [0.372, 0.77, 21.554], [1.486, 6.022, 21.844], [5.824, 5.453, 17.936], [5.297, 2.519, 23.374], [6.739, 9.52, 21.847], [9.064, 4.501, 16.034], [5.625, 7.769, 21.557], [9.401, 4.27, 22.951], [8.106, 9.523, 23.323], [9.588, 9.226, 16.211], [2.898, 4.271, 21.363], [10.548, 6.021, 23.372], [8.962, 4.203, 19.377], [0.169, 3.429, 16.843], [5.722, 2.545, 18.859], [1.634, 5.686, 14.163], [7.712, 0.832, 14.661], [1.307, 0.934, 14.719], [7.069, 9.466, 19.677], [0.865, 8.606, 15.56], [9.435, 6.357, 19.321], [3.47, 7.219, 11.793], [5.657, 1.315, 18.303], [1.054, 1.819, 12.762], [3.292, 10.511, 15.472], [2.196, 4.691, 17.11], [3.853, 8.968, 13.928], [1.482, 3.611, 16.522], [6.565, 7.294, 15.164], [7.729, 5.486, 14.831], [4.292, 3.64, 15.065], [2.18, 2.844, 15.621]]}, "notes_on_the_results": {"known_limit": "Where our DFT code holds a lanthanide's 4f shell in the core, it uses pslibrary's PAW files with an added f projector. That projector was set by agreement with VASP, so a repeat in VASP isn't wholly independent. "}, "run_times": ["melt and quench of 2 cells with the learned potential PET-MAD, 64 runs (164 atoms): 3,274 to 5,510 s each on 4 vCPUs (AMD EPYC).", "r²SCAN relaxation in our DFT code, 128 runs (164 atoms): 138 to 979 s each on 16 vCPUs (AMD EPYC, Intel Xeon).", "HSE06 single point in our DFT code, 4 runs (164 atoms): 504 to 807 s each on 16 vCPUs (AMD EPYC)."]}